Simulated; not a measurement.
{"formula": "NaPdNp2Se4", "space_group": "Cmcm", "property": "magnetic ground state among collinear orders", "method": {"name": "r²SCAN", "program": "dft", "known_error": "On compounds of Ce, Yb and the actinides in our tests, it told rightly whether a magnet has a net moment or is an antiferromagnet in 29 of 41, and gave moments to 30 of 43 that have no magnetic order."}, "notes": ["The moments are spins alone, and a site's is that within a sphere whose radius is about 0.4 of its atom's shortest bond.", "A label such as Se1 counts that element's sites, in the structure's order.", "The values with spin–orbit coupling rest on a further run, with no atom moved and the spins started along c. All the others leave it out. A small change in an actinide's spin doesn't show that the coupling matters little.", "The polarisation is averaged over about 0.1 eV.", "A partly filled 5f shell has several states in r²SCAN, and a calculation can end in one that is up to 0.1 eV per atom above the lowest, with another gap and another ranking of the magnetic orders. In our tests, r²SCAN's volumes for metals with moments on uranium, plutonium or americium ran from 6% too small to 15% too large.", "The moments on neptunium are the spins alone, without the orbital moment, which opposes the spin and is usually as large or larger. The real moments on neptunium, and their order, may be quite different, and in many such metals they vanish.", "r²SCAN can give a metal moments that are too large, or that the real one lacks, and can choose the wrong order."], "caution": "Some of these results are doubtful; see the notes after them.", "structure": {"cell": {"a": 4.125, "b": 13.808, "c": 14.428}, "sites": [["Na", "4c", 0, 0.1215, 0.25], ["Pd", "4c", 0, 0.8474, 0.25], ["Np", "8f", 0, 0.3656, 0.0705], ["Se", "4a", 0, 0, 0], ["Se", "4c", 0, 0.4551, 0.25], ["Se", "8f", 0, 0.2743, 0.6135]], "relaxed_in": "r²SCAN", "starting_structure": "a calculated one from the Alexandria database"}, "values": {"magnetic_order": "ferromagnetic", "kind_of_order_is_decided_in_this_method": true, "net_moment_μB_per_formula_unit": 7.19, "magnetisation_T": 0.41, "site_moments_μB": {"Pd": -0.15, "Np": 3.55, "Se1": -0.08, "Se2": -0.09, "Se3": -0.08}, "spin_polarisation_at_fermi_level_percent": 58, "with_spin_orbit": {"sizes_of_spin_moments_μB": {"Pd": 0.17, "Np": 3.38}, "net_spin_moment_μB_per_formula_unit": 6.86}, "without_it_on_the_same_k_points": {"sizes_of_spin_moments_μB": {"Pd": 0.17, "Np": 3.54}, "net_spin_moment_μB_per_formula_unit": 7.16}, "list_of_orders": [{"order": "parallel spins", "energy_meV_per_magnetic_atom": 0}, {"order": "spins opposed in none of the Np–Np pairs at 4.12 Å, none at 4.23 Å, none at 4.31 Å, all at 5.18 Å and none at 5.91 Å", "energy_meV_per_magnetic_atom": 6.5}, {"order": "spins opposed in none of the Np–Np pairs at 4.12 Å, all at 4.23 Å, none at 4.31 Å, none at 5.18 Å and all at 5.91 Å", "energy_meV_per_magnetic_atom": 21}, {"order": "spins opposed in none of the Np–Np pairs at 4.12 Å, all at 4.23 Å, none at 4.31 Å, all at 5.18 Å and all at 5.91 Å", "energy_meV_per_magnetic_atom": 23}]}, "ground_state": {"method": "r²SCAN", "program": "dft", "energy_above_hull_meV_per_atom": 53}, "notes_on_the_results": {"notes": ["By their coarse meshes of k-points, the list's energies can be several meV off.", "The pairs that Se bridges at over 140° are Np–Se–Pd at 5.48 Å (165°), all opposed; and Np–Se–Np at 5.91 Å (180°), all parallel.", "This is the lowest state found from 14 collinear starts. The list's distances and energies, per Np, are from rougher runs with fewer k-points, on the structure relaxed from parallel spins. With the two compared states relaxed and with the full k-points, the best other state lies 6.9 meV per Np higher. The list leaves out further states, from +33 up.", "It isn't a half-metal: the minority spin has a gap of 0.90 eV, but the Fermi level lies 0.15 eV below it. DFT can miss strong correlation in the 5f bands of neptunium, so the real states at the Fermi level may be quite different."]}}